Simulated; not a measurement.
{"formula": "Ba3CaGe2O8", "space_group": "P-3m1", "property": "large polarons", "method": {"name": "r²SCAN, by Fröhlich's model and Feynman's solution of it, from the band masses, the Born charges and the vibrations at Γ", "program": "dft", "known_error": "In our tests on six simple semiconductors and halides, the electrons' coupling lay within 20% of the value that follows from measurements in five (listed by Devreese, arXiv:cond-mat/0004497) and was half of it in CuCl (whose measured phonon we took from memory), and holes, edges of d or f bands and compounds of Pb, Bi or Po weren't tested."}, "notes": ["Masses are in electron masses, at the polar phonons' energy from each band edge, and α is the Fröhlich coupling. The model leaves out short-range forces, which can trap a carrier whatever its α.", "Here k is in the reciprocal vectors of the cell that is given.", "The remaining notes are on the crystal's structure and ground state.", "The gap in r²SCAN is typically 20 to 30% too narrow, by our tests."], "caution": "Some of these results are doubtful; see the notes after them.", "values": {"electron_frohlich_coupling": null, "electron_polaron_binding_meV": null, "electron_polaron_mass_m_e": null, "hole_frohlich_coupling": null, "hole_polaron_binding_meV": null, "hole_polaron_mass_m_e": null, "mean_longitudinal_polar_phonon_meV": null}, "structure": {"cell": {"a": 5.895, "c": 7.492}, "sites": [["Ba", "1a", 0, 0, 0], ["Ba", "2d", "1/3", "2/3", 0.3403], ["Ca", "1b", 0, 0, 0.5], ["Ge", "2d", "1/3", "2/3", 0.7861], ["O", "2d", "1/3", "2/3", 0.0158], ["O", "6i", 0.1744, 0.8256, 0.692]], "relaxed_in": "r²SCAN", "starting_structure": "a calculated one from the Alexandria database"}, "ground_state": {"method": "r²SCAN", "program": "dft", "energy_above_hull_meV_per_atom": 0, "magnetic_order": "none"}, "notes_on_the_results": {"notes": ["A vibration at Γ is imaginary, at 55i cm⁻¹, so the crystal would distort. That vibration's kinetic energy is 52% O and 45% Ba.", "ε∞ is 3.42. What follows is for the undistorted crystal, and leaves out any vibration that stays imaginary with the long wave's own field. By the others, 1/ε∞ − 1/ε₀, as a mean over directions, is 0.232. The longitudinal polar modes that screen most lie between 20 and 98 meV. One mean stands for them only roughly. Of all this, only ε∞ counts as a value.", "Electrons, at Γ: the conductivity mass is 0.42, and α uses ⟨√m⟩² = 0.42. Summed over the polar modes, α is 2.70, and with a mean phonon of 45 meV the length √(ħ/2mω) is 14.2 Å. The polaron is bound by 127 meV, and its mass is 0.72. None of these numbers for the electrons counts as a value, since the crystal would distort.", "Holes, at K: the conductivity mass is 3.7, and α uses ⟨√m⟩² = 4.0. Summed over the polar modes, α is 8.42, and with a mean phonon of 45 meV the length √(ħ/2mω) is 4.6 Å. The polaron is bound by 470 meV, and its mass is 200. The polaron's binding and mass are unsure, since so strongly coupled a carrier may well trap itself and hop, which a large polaron's model doesn't describe. None of these numbers for the holes counts as a value, since the crystal would distort, and since in r²SCAN another valley at a point near k = (0.12, 0.01, 0.02), or a flat stretch of the band, lies within 0.05 eV of their edge, and the model leaves that out."]}, "run_times": {"this_property": ["r²SCAN DFPT Γ-point phonons, permittivity and Born charges with their ground state (14 atoms, 48 k-points, further k-points of its own for the field's response): 26 s on 16 vCPUs (AMD EPYC).", "r²SCAN single point with band energies, 4 runs (14 atoms, 48 k-points): from 6 s (bands at 19 k-points) to 17 s (bands at 56 k-points) on 4 vCPUs (AMD EPYC), summing to 40 s.", "r²SCAN single point with band energies (14 atoms, 48 k-points, bands at 70 k-points): 8 s on 16 vCPUs (AMD EPYC).", "Together these used 12 vCPU-minutes."]}}